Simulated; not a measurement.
{"formula": "TmBi", "space_group": "Fm-3m", "property": "plasma frequency and Fermi velocity", "method": {"name": "r²SCAN+rVV10", "program": "Our DFT code and BoltzTraP2 26.3.1", "known_error": "In our tests on 28 metals, its plasma frequencies missed the measured ones by 13% in the median and were mostly too high, most of all in the magnets Fe and FeSn, at 1.7 and 2.6 times the measured."}, "notes": ["BoltzTraP2 interpolated the bands from 120 irreducible k-points. The sums over the Fermi surface are at 300 K, without spin–orbit coupling. The plasma frequency is Drude's, unscreened. All electrons are taken to have one mean free path λ, which isn't calculated. Correlations that make electrons heavier are left out.", "The remaining notes are on the crystal's structure and ground state.", "Tm is calculated as trivalent, with its 4f electrons held in the core, so their moment and levels are left out. Its PAW file is pslibrary's, regenerated with an added f projector that was set by agreement with VASP.", "The ground state's values with spin–orbit coupling are our DFT code's without it, plus the changes that VASP finds in r²SCAN, since our DFT code can't add it with our PAW files that hold 4f electrons in the core."], "values": {"plasma_frequency_eV": 2.36, "rms_fermi_velocity_1e5_m_per_s": 7.5, "resistivity_times_mean_free_path_1e-16_ohm_m2": 67.5}, "structure": {"cell": {"a": 6.195}, "sites": [["Tm", "4a", 0, 0, 0], ["Bi", "4b", 0.5, 0.5, 0.5]], "relaxed_in": "r²SCAN+rVV10", "starting_structure": "a calculated one from the Materials Project"}, "ground_state": {"method": "r²SCAN+rVV10", "program": "our DFT code", "energy_above_hull_meV_per_atom": 0, "magnetic_order_without_4f_moments": "none"}, "notes_on_the_results": {"notes": ["On their own k-mesh, these sums have 0.11 states per eV and atom at the Fermi level."]}, "run_times": {"this_property": ["Our DFT code, r²SCAN+rVV10 single point with band energies, 3 runs (2 atoms, 9×9×9 k-mesh): from 6 s (bands at 56 k-points) to 8 s (bands at 320 k-points) on 4 vCPUs (AMD EPYC), summing to 22 s.", "BoltzTraP2, band interpolation and Boltzmann transport, 2 runs (2 atoms, 4 bands): 8 s (120 irreducible k-points) and 9 s (56 irreducible k-points) on 4 vCPUs (AMD EPYC).", "Together these used 2.6 vCPU-minutes."]}}